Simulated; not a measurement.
{"formula": "CsSb4O6Cl", "space_group": "P6/mmm", "property": "spin–orbit splittings at the band edges", "method": {"name": "r²SCAN with spin–orbit coupling", "program": "dft", "known_error": "In our tests on 11 semiconductors with no atom heavier than tellurium, r²SCAN's split-off energies were typically 5% under the measured ones (in Carrier and Wei, arXiv:cond-mat/0403409), while its gaps are usually too narrow, and its spin splittings have had only one test against measurement (Sakano et al., arXiv:1205.3005)."}, "notes": ["The bands, and so the gap, were made self-consistent with spin–orbit coupling, with no atom moved.", "The crystal has an inversion, which with time reversal keeps every level twofold, so no band's spins are split.", "Coordinates of k are in the reciprocal axes of the conventional cell.", "The remaining notes are on the crystal's structure and ground state.", "The gap in r²SCAN+rVV10 is typically 20 to 30% too narrow, by our tests."], "structure": {"cell": {"a": 5.733, "c": 9.543}, "sites": [["Cs", "1a", 0, 0, 0], ["Sb", "4h", "1/3", "2/3", 0.2958], ["O", "6i", 0.5, 0, 0.1842], ["Cl", "1b", 0, 0, 0.5]], "relaxed_in": "r²SCAN+rVV10", "starting_structure": "a calculated one from the Alexandria database"}, "values": {"r²SCAN_gap_without_the_coupling_eV": 3.31, "r²SCAN_gap_with_the_coupling_eV": 3.3, "valence_top_at": "near k = (0.08, 0.08, 0)", "conduction_bottom_at": "K", "valence_spin_splitting_meV": 0, "valence_spin_splitting_coefficient_α_eV_Å": 0, "conduction_spin_splitting_meV": 0, "conduction_spin_splitting_coefficient_α_eV_Å": 0}, "ground_state": {"method": "r²SCAN+rVV10", "program": "dft", "energy_above_hull_meV_per_atom": 76, "magnetic_order": "none"}, "notes_on_the_results": {"notes": ["Without the coupling, neither edge is a threefold level that lies clear of the other bands, so no split-off energy is given."]}, "run_times": {"this_property": ["r²SCAN single point, 2 runs (12 atoms): 9 s (48 k-points) and 14 s (196 k-points) on 4 vCPUs (Intel Xeon).", "r²SCAN single point with band energies, 3 runs (12 atoms, 48 k-points): from 11 s (bands at 15 k-points) to 24 s (bands at 50 k-points) on 4 vCPUs (Intel Xeon), summing to 49 s.", "r²SCAN+SOC single point with band energies (12 atoms, 48 k-points, with a search for the band edges over many further k-points): 8 s on 16 vCPUs (Intel Xeon).", "Together these used 6.9 vCPU-minutes."]}}